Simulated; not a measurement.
{"formula": "BiTiNbO6", "space_group": "P1", "property": "surface energy and band edges", "of": {"face": "(0 1 1)", "terminations": ["O, with O at 0.14 Å and Nb at 0.36 Å beneath it as cut", "O, with O at 0.16 Å and Ti at 0.33 Å beneath it as cut"]}, "method": {"name": "r²SCAN on a slab", "program": "dft"}, "notes": ["The slab's two sides differ, so its energy and stress are their means, and any pair of numbers is in the order of the terminations.", "The slab is bare and stoichiometric. A learned potential (PET-OMat) chose its cut.", "The values leave out spin–orbit coupling.", "The remaining notes are on the crystal's structure and ground state.", "With spin–orbit coupling a gap in r²SCAN is usually too narrow, so it needn't be nearer the real one than the gap without."], "caution": "Some of these results are doubtful; see the notes after them.", "structure": {"cell": {"a": 5.286, "b": 6.944, "c": 7.569, "alpha": 67.96, "beta": 69.97, "gamma": 81.75}, "sites": [["Bi", "1a", 0, 0, 0], ["Bi", "1a", 0.4645, 0.9902, 0.5027], ["Ti", "1a", 0.0103, 0.3565, 0.2367], ["Ti", "1a", 0.5243, 0.3655, 0.7208], ["Nb", "1a", 0.4336, 0.5996, 0.2819], ["Nb", "1a", 0.9295, 0.5887, 0.7968], ["O", "1a", 0.0111, 0.849, 0.7804], ["O", "1a", 0.1565, 0.6586, 0.1667], ["O", "1a", 0.1975, 0.3765, 0.9472], ["O", "1a", 0.2458, 0.5778, 0.5661], ["O", "1a", 0.2853, 0.2934, 0.3489], ["O", "1a", 0.4188, 0.1124, 0.739], ["O", "1a", 0.5664, 0.8641, 0.188], ["O", "1a", 0.6477, 0.6586, 0.6898], ["O", "1a", 0.7082, 0.4281, 0.4384], ["O", "1a", 0.7355, 0.5167, 0.0835], ["O", "1a", 0.7966, 0.2865, 0.8293], ["O", "1a", 0.8782, 0.0978, 0.3176]], "relaxed_in": "r²SCAN", "starting_structure": "a calculated one from the Materials Project", "slab": {"atoms": 54, "thickness_A": 17.2, "surface_cell": {"a": 5.29, "b": 8.13, "gamma": 101.3}}}, "values": {"mean_surface_energy_J_per_m2": null, "ionisation_energy_eV": null, "electron_affinity_eV": null}, "ground_state": {"method": "r²SCAN", "program": "dft", "energy_above_hull_meV_per_atom": 10, "magnetic_order": "none"}, "notes_on_the_results": {"notes": ["As cut, the slab has an electric field inside, from a polar cut or from charge that passes between its sides, and it wasn't relaxed. Another termination of this face needn't have one. Such a field tilts a slab's levels, and makes its energy depend on its thickness. So its figures are unreliable, and none is given as a value.", "The cut breaks 4.7 Nb–O (1.98 to 2.21 Å), 4.7 Ti–O (1.99 to 2.13 Å) and 2.4 Bi–O (2.59 Å) bonds per nm², besides 4.7 Bi–O (2.70 to 2.79 Å) contacts, for the two new faces together.", "The remaining notes are on the crystal's structure and ground state.", "Without spin–orbit coupling, a wide gap in r²SCAN of an oxide of Bi is typically within about 10% of the measured edge of absorption."], "on_the_method": {"known_error": "None applies, since it gives no value."}}, "run_times": {"this_property": ["The learned potential PET-OMat, first guess at the structure, which DFT may not use (18 atoms): 18 s on 4 vCPUs (AMD EPYC).", "The learned potential PET-OMat, screening and relaxations of candidate slabs, 5 runs (at most 128 atoms): from 2.6 min (1 face) to 12 min (16 faces) on 16 vCPUs (AMD EPYC), summing to 26 min.", "r²SCAN single point, 17 runs: from 10 s (36 atoms, 24 k-points) to 7.7 min (108 atoms, 48 k-points, cell with vacuum) on 16 vCPUs (AMD EPYC), summing to 26 min.", "r²SCAN single point, 3 runs (18 atoms): from 27 s (54 k-points) to 28 s (60 k-points) on 4 vCPUs (AMD EPYC), summing to 82 s.", "r²SCAN relaxation in a fixed cell, 2 runs (6 k-points, cell with vacuum): 54 s (72 atoms, 7 steps) and 2.3 min (108 atoms, 11 steps) on 16 vCPUs (AMD EPYC).", "r²SCAN single point with band energies (108 atoms, 6 k-points, bands at 17 k-points, cell with vacuum): 2.3 min on 16 vCPUs (AMD EPYC).", "r²SCAN single point with band energies, 2 runs (18 atoms, bands at 1 k-point): 22 s (36 k-points) and 25 s (45 k-points) on 4 vCPUs (AMD EPYC).", "HSE06 single point with band energies (18 atoms, 45 k-points, bands at 7 k-points): 37 s on 16 vCPUs (AMD EPYC).", "HSE06 single point (72 atoms, 4 k-points, cell with vacuum): 2.3 min on 16 vCPUs (AMD EPYC).", "Together these used 16 vCPU-hours.", "These runs were for 8 cuts of its faces together."]}}